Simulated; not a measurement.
{"step": "CHCC* → CH* + C2*", "face": "CoSi₂(110)", "about": "Part of a network of reactions for the thermal atomic layer deposition of CoSi2 on itself. The slab was cut from the crystal at rev-vdW-DF2's lattice (a = 5.349 Å), and is 7.6 Å thick, with its lowest 60% of atoms held and Co and Si outermost. In rev-vdW-DF2 its surface energy is 16% above that of the lowest face that was tried, (111), at chemical potentials midway between those of the film's equilibria with its two neighbouring solids. In rev-vdW-DF2's tests of this slab with Cl, CO and an adatom, a finer k-mesh than the energies' moved an energy of adsorption by up to 0.03 eV (1.8%), a wider cell (where the site was the same) by 0.02 eV (1.3%), and more held layers by 0.03 eV (1.8%), where the percentages are of those energies' mean size.", "method": "Plane-wave PAW DFT in our DFT code. rev-vdW-DF2 made the structures and vibrations, from starts that learned potentials proposed, and r²SCAN+rVV10, optB88-vdW and RPBE are single points on those structures. optB88-vdW is close kin to rev-vdW-DF2, so their agreement shows little, and RPBE has no dispersion, so it binds large fragments too weakly. A star marks what is adsorbed. Each fragment is alone in its cell on a clean face, where a film that grows is crowded and rough. Energies are electronic, with no zero-point energy unless they say so. The slab is Co30Si60, with its lowest 54 atoms held, in a cell of 1.21 nm² by 22.5 Å, with a dipole correction. Its k-mesh is 2×2 shifted for structures and 3×3 shifted for energies, which are extrapolated from a Gaussian smearing of 0.2 eV. Each energy had a search for lower electronic states. rev-vdW-DF2's also tested for a magnet, and the other methods have spin only where it found one. Wavenumbers are with the slab held still, so by the reduced mass the stretch of a bond to one of its atoms is too low, by up to about half where that atom is much the lighter. Reactants and products are each at their lowest found, and apart, from runs that aren't among those timed here. Atoms count as bonded within 1.22 times the sum of their covalent radii plus 0.1 Å, and hollows of different stacking aren't told apart.", "search": "The learned potential PET-MAD began 18 scans and 40 guesses with the bonds half made, and refined the lowest, which it also tried at 24 other places. Another learned potential climbed from 32 copies of the lowest tops. DFT tried 2 of the lowest paths, and a lower one may exist. Moves between sites and conformers are taken to be faster than the step. One calculator jumped between all these structures, which is the likely cause of any warning on its trajectory's energy.", "known_errors": ["Against 15 barriers of small molecules on Ru, Rh, Ir and NiAl, derived from measurements (three are those of functionals that match molecular beams, one of them RPBE), the mean absolute error was 0.41 eV (46% of the mean size) in rev-vdW-DF2, 0.50 (55%) in r²SCAN+rVV10, 0.35 (39%) in optB88-vdW and 0.16 (18%) in RPBE. On average rev-vdW-DF2 put the 7 from the gas 0.56 eV (77%) too low, the 5 splittings on the surface 0.29 eV (31%) too low and the 3 recombinations 0.28 eV (22%) too high. In rev-vdW-DF2, 29 differences between them of over 0.2 eV (0.87 on average) were 58% off, and 86% had the right sign. So rev-vdW-DF2 missed our pass mark (0.2 eV and 25%, with differences under 50% off and 85% right in sign). RPBE met it. Trends between faces are barely tested. No measured case had a halogen, a precursor or a large ligand, or was on Mo or a silicide.", "A random 162 steps were searched again on PET-MAD alone, about three times as hard and from another seed. In rev-vdW-DF2 its top was over 0.1 eV lower (about 14% of a typical barrier) in 24, and that much higher in 11. Only 10 of the lower ones were converged saddles that lead to the products, and those were at most 0.5 eV lower.", "As a test of the program alone, VASP made r²SCAN+rVV10 single points on the same structures for 1099 steps of smaller fragments without spin. Its barriers differed from our DFT code's by a mean 0.004 eV (0.6% of their mean size), and by at most 0.03."], "outcome": "The top is a saddle that was converged on DFT's forces, with a negative curvature along its mode. DFT relaxations from its two sides gave the structures before and after it. Those could stop at 0.05 eV/Å, so either may be a shelf and no true minimum.", "top_above_the_reactants_eV": {"rev-vdW-DF2": 1.64, "r²SCAN+rVV10": 1.75, "optB88-vdW": 1.6, "RPBE": 1.61, "range": "0.15 eV, 9% of their mean size (0.15 eV without RPBE)"}, "reaction_energy_eV": {"rev-vdW-DF2": 0.5, "r²SCAN+rVV10": 0.31, "optB88-vdW": 0.46, "RPBE": 0.43, "range": "0.19 eV, 45% of their mean size (0.19 eV without RPBE)", "signs": "agree"}, "rates": {"about": "By transition-state theory, at kT/h over the highest in free energy of the top and the two sides, with no tunnelling, diffusion or count of equivalent paths. Where two fragments meet, a constant is per site, and is to be multiplied by both coverages. The adsorbate's atoms vibrate harmonically on a rigid slab, with imaginary modes and those under 50 cm⁻¹ raised to that, which understates the entropy of what is loosely bound.", "°C": [200, 300, 400], "forward": {"rev-vdW-DF2_zero_point_change_to_the_top_eV": -0.07, "rev-vdW-DF2_prefactor_over_the_top_at_300_°C_per_s": "6.2e+12", "log10_rate_constant_per_s": {"rev-vdW-DF2": [-4.0, -1.0, 1.1], "r²SCAN+rVV10": [-5.1, -2.0, 0.3], "optB88-vdW": [-3.5, -0.6, 1.4], "RPBE": [-3.6, -0.7, 1.3], "range": [1.6, 1.4, 1.1], "range_without_RPBE": [1.6, 1.4, 1.1]}}, "backward": {"rev-vdW-DF2_zero_point_change_to_the_top_eV": -0.05, "rev-vdW-DF2_prefactor_over_the_top_at_300_°C_per_s": "7.5e+12", "log10_rate_constant_per_s": {"rev-vdW-DF2": [1.1, 3.2, 4.7], "r²SCAN+rVV10": [-2.1, 0.6, 2.4], "optB88-vdW": [1.2, 3.3, 4.7], "RPBE": [0.7, 2.9, 4.4], "range": [3.3, 2.7, 2.3], "range_without_RPBE": [3.3, 2.7, 2.3]}}}, "in_rev-vdW-DF2": {"apart": {"CHCC*": "C to 1 Co and 1 Si (×2)", "CH*": "C to 2 Co and 2 Si", "C2*": "C to 1 Co and 1 Si (×2)"}, "along_the_path": {"before": {"eV_against_the_top_on_the_structures_mesh": -1.05, "parting_C2–C3_Å": 1.47, "bonded": "C to 2 Si (×2); C to 1 Co"}, "top": {"eV_against_the_top_on_the_structures_mesh": 0.0, "parting_C2–C3_Å": 2.26, "bonded": "C to 2 Si (×2); C to 1 Co and 1 Si"}, "after": {"eV_against_the_top_on_the_structures_mesh": -0.18, "parting_C2–C3_Å": 2.97, "bonded": "C to 2 Si (×2); C to 1 Co and 1 Si"}}, "at_the_top": {"bonds_to_the_slab_Å": {"C1–Si(s)": [1.88, 1.93], "C2–Co(s)": [1.91], "C2–Si(s)": [2.12], "C3–Si(s)": [1.83, 1.84]}, "own_bonds_Å": {"C1–C2": 1.33, "C3–H4": 1.09}, "bader_charge_e": -3.04, "bader_charges_e": {"C1": -1.2, "C2": -0.42, "C3": -1.49, "H4": 0.09}, "work_function_eV": {"clean": 5.09, "with_it": 5.07}, "d_band_centre_of_the_bonded_atoms_when_clean_eV": -1.17, "largest_move_of_a_slab_atom_Å": 0.21, "wavenumbers_cm-1": "340i 212 389 410 469 498 551 629 652 846 1447 3084", "structure_Å": "C1 0.00 0.00 1.06; C2 0.52 1.22 1.06; C3 -1.10 2.78 1.25; H4 -1.12 2.84 2.34; Si(s) -1.20 -1.03 0.04; Si(s) 1.52 -0.25 -0.11; Co(s) 1.94 2.05 0.09; Si(s) -2.41 2.41 0.01; Si(s) 0.08 3.45 0.02"}}, "run_times": ["a search for a fragment's poses with the learned potential PET-MAD (94 atoms): 471 s on 16 vCPUs (AMD EPYC).", "a search for a step's saddles with the learned potential PET-MAD (94 atoms): 463 s on 16 vCPUs (Intel Xeon).", "rev-vdW-DF2 search for a saddle and its ends in our DFT code, with the learned potential PET-MAD choosing the steps (94 atoms): 706 s on 16 vCPUs (Intel Xeon).", "rev-vdW-DF2 relaxation of a slab in our DFT code (90 atoms): 25 s on 16 vCPUs (AMD EPYC).", "rev-vdW-DF2 single point on a slab in our DFT code, with a search for lower electronic states, 3 runs (90 to 94 atoms): 28 to 226 s each on 16 vCPUs (AMD EPYC).", "r²SCAN+rVV10 single point on a slab in our DFT code, with a search for lower electronic states, 2 runs (90 to 94 atoms): 172 to 234 s each on 16 vCPUs (Intel Xeon).", "optB88-vdW single point on a slab in our DFT code, with a search for lower electronic states, 2 runs (90 to 94 atoms): 46 to 149 s each on 16 vCPUs (Intel Xeon).", "RPBE single point on a slab in our DFT code, with a search for lower electronic states, 2 runs (90 to 94 atoms): 50 to 64 s each on 16 vCPUs (Intel Xeon).", "searches for saddles and their ends with a learned potential, and not DFT (94 atoms): 22 s on one shared H100.", "rev-vdW-DF2 force constants of an adsorbate by finite differences in our DFT code (94 atoms): 345 s on 16 vCPUs (AMD EPYC)."]}